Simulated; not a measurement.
{"formula": "ScNi2B4", "space_group": "Immm", "property": "plasma frequency and Fermi velocity", "method": {"name": "r²SCAN", "program": "The DFT code and BoltzTraP2 26.3.1", "known_error": "In our tests on 28 metals, its plasma frequencies missed the measured ones by 13% in the median and were mostly too high, most of all in the magnets Fe and FeSn, at 1.7 and 2.6 times the measured."}, "notes": ["BoltzTraP2 interpolated the bands from 554 irreducible k-points. The sums over the Fermi surface are at 300 K, without spin–orbit coupling. The plasma frequency is Drude's, unscreened. All electrons are taken to have one mean free path λ, which isn't calculated. Correlations that make electrons heavier are left out.", "These are the figures of the magnetic order that is given, and can change much with that order."], "caution": "The crystal's structure or ground state is in some doubt; see the notes after the results.", "values": {"plasma_frequency_eV": 3.89, "rms_fermi_velocity_1e5_m_per_s": 3.17, "resistivity_times_mean_free_path_1e-16_ohm_m2": 11.7, "lowest_plasma_frequency_eV": 3.5, "highest_plasma_frequency_eV": 4.3, "resistivity_times_mean_free_path_along_best_axis_1e-16_ohm_m2": 9.13, "resistivity_times_mean_free_path_along_worst_axis_1e-16_ohm_m2": 13.7, "spin_polarisation_of_current_percent": 9}, "structure": {"cell": {"a": 3.031, "b": 3.252, "c": 12.468}, "sites": [["Sc", "2a", 0, 0, 0], ["Ni", "4j", 0.5, 0, 0.1905], ["B", "4i", 0, 0, 0.4244], ["B", "4j", 0.5, 0, 0.3528]], "relaxed_in": "r²SCAN", "starting_structure": "a calculated one from the Alexandria database"}, "ground_state": {"method": "r²SCAN", "program": "dft", "energy_above_hull_meV_per_atom": 95, "magnetic_order": "ferromagnetic", "kind_of_order_is_decided_in_this_method": false}, "notes_on_the_results": {"notes": ["The plasma frequency is 4.30 eV along b, 3.82 along a and 3.50 along c, with a root mean square of 3.89.", "The resistivity times λ is 9.13 × 10⁻¹⁶ Ω m² along b, 13.6 along c and 13.7 along a, with a harmonic mean of 11.7.", "The mean plasma frequency is 2.87 eV for the majority spin and 2.63 eV for the minority spin, which add in squares. In these sums the two spins have 0.27 and 0.23 states per eV and atom, with root-mean-square velocities of 3.18 and 3.16 × 10⁵ m/s. With one relaxation time, the current's spin polarisation is 9%, in favour of the majority spin.", "The remaining notes are on the crystal's structure and ground state.", "DFT often gives a metal weak moments that the real one lacks, so this one's may not be real."]}, "run_times": {"this_property": ["r²SCAN single point with band energies, 3 runs (7 atoms, 1,600 k-points, spin-polarised): from 9 s (bands at 320 k-points) to 14 s (bands at 554 k-points) on 16 vCPUs, summing to 35 s.", "BoltzTraP2, band interpolation and Boltzmann transport, 2 runs (7 atoms, 6 bands): 5 s (192 irreducible k-points) and 6 s (554 irreducible k-points) on 4 vCPUs (AMD EPYC).", "Together these used 10 vCPU-minutes."]}}